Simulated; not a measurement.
{"formula": "Sc3HfNi2", "space_group": "Pmc2_1", "property": "relaxed structure and formation energy", "method": {"name": "r²SCAN", "program": "dft", "known_error": "On alloys and other crystals with few anions or none in our tests, it missed measured formation enthalpies by 0.05 eV per atom and volumes by 1.5% on average. Its competing phases and elements may have used any of our builds. Put on one zero, their energies agreed within 0.13 meV per atom in nine of ten, but about one magnetic run in fifty ended in another state."}, "notes": ["A learned potential took the relaxation's first steps, and DFT finished it. No distortion of lower symmetry was looked for, except any that an order of spins or orbitals brings, so the crystal may be unstable against one.", "The values with spin–orbit coupling rest on a further run, with no atom moved. All the others leave it out.", "The hull is built from a list of measured and predicted phases of these elements, in the same method. Most of those were relaxed by a learned potential and then loosely by DFT, which in a few left the potential's cell as it was.", "In our tests the cohesive energies of 22 transition metals missed by 0.4 eV per atom on average, and a compound carries its elements' errors in proportion.", "The states at the Fermi level are averaged over about 0.1 eV.", "A label such as Sc1 counts that element's sites, in the structure's order.", "The formation energy is relative to hcp Sc (ferromagnetic in r²SCAN, unlike the real metal; the moments lower that metal by about 40 meV per Sc atom), hcp Hf and ferromagnetic fcc Ni."], "values": {"formation_energy_eV_per_atom": -0.326, "energy_above_hull_meV_per_atom": 27, "cohesive_energy_eV_per_atom": 4.95, "band_gap_eV": 0.0, "states_at_fermi_level_per_eV_per_atom": 0.9, "unenhanced_sommerfeld_coefficient_mJ_per_K2_per_mol_of_atoms": 2.11, "density_g_per_cm3": 6.48, "volume_Å3_per_atom": 18.39, "magnetic_order": "none", "formation_energy_with_spin_orbit_eV_per_atom": -0.328, "band_gap_with_spin_orbit_eV": 0.0, "states_at_fermi_level_with_spin_orbit_per_eV_per_atom": 0.89, "dimensions_of_bonding": 3, "is_polar": true, "nearest_neighbours_Å": {"Hf–Ni": 2.49, "Sc–Ni": 2.52}, "neighbours": {"Sc1": "3 Ni (1 at 2.52 and 2 at 2.80 Å) and 8 Sc at 3.04 to 3.38 Å [2 more Ni at 3.35 Å]", "Sc2": "4 Ni (2 at 2.58 and 2 at 2.71 Å), 4 Sc (1 at 3.04, 2 at 3.16 and 1 at 3.38 Å) and 4 Hf (2 at 3.12 and 2 at 3.18 Å)", "Sc3": "4 Ni (1 at 2.55, 1 at 2.65 and 2 at 2.80 Å), 2 Hf at 3.09 and 3.37 Å and 6 Sc (2 at 3.13, 2 at 3.14 and 2 at 3.16 Å)", "Hf": "5 Ni (1 at 2.49, 2 at 2.76 and 2 at 3.27 Å), 6 Sc at 3.09 to 3.37 Å and 2 Hf at 3.33 Å", "Ni1": "5 Sc (1 at 2.52, 2 at 2.58 and 2 at 2.80 Å) and 4 Hf (2 at 2.76 and 2 at 3.27 Å)", "Ni2": "1 Hf at 2.49 Å and 6 Sc at 2.55 to 2.80 Å"}, "shortest_distances_of_other_pairs_Å": {"Ni–Ni": 3.91}, "lowest_mixture_of_other_formulas": [{"formula": "Sc2Ni", "space_group": "Pnma", "share_of_atoms": 0.5, "formation_energy_eV_per_atom": -0.337, "structure_is_by_analogy": true}, {"formula": "ScHfNi", "space_group": "Pnma", "share_of_atoms": 0.5, "formation_energy_eV_per_atom": -0.369, "structure_is_by_analogy": true}], "energy_above_that_mixture_meV_per_atom": 27}, "structure": {"cell": {"a": 4.464, "b": 7.939, "c": 6.226}, "sites": [["Sc", "2a", 0, 0.0823, 0], ["Sc", "2a", 0, 0.3309, 0.371], ["Sc", "2b", 0.5, 0.1631, 0.66], ["Hf", "2b", 0.5, 0.4247, 0.0283], ["Ni", "2a", 0, 0.351, 0.7852], ["Ni", "2b", 0.5, 0.1631, 0.2501]], "relaxed_in": "r²SCAN", "before_relaxation": {"source": "a calculated one from the Alexandria database", "space_group": "Pmc2_1", "cell": {"a": 4.467, "b": 7.988, "c": 6.265}, "sites": [["Sc", "2a", 0, 0.0802, 0], ["Sc", "2a", 0, 0.3293, 0.3709], ["Sc", "2b", 0.5, 0.1655, 0.6626], ["Hf", "2b", 0.5, 0.4255, 0.0303], ["Ni", "2a", 0, 0.3525, 0.7858], ["Ni", "2b", 0.5, 0.1607, 0.2501]]}}, "notes_on_the_results": {"notes": ["Another structure of this formula, one built by analogy with a form of Mg₃TiNi₂, in space group Fd-3m, lies 19 meV per atom below the crystal. That structure has a formation energy of −0.345 eV per atom and 18.4 Å³ per atom, and is listed with 24 atoms in its primitive cell. On its own mesh of k-points, that structure's gap is zero in r²SCAN.", "The relaxed crystal is itself among the listed phases, one from Alexandria.", "No lower state came from starting with parallel or opposed spins."]}, "run_times": {"relaxation_and_ground_state": ["The learned potential PET-OMat, first guess at the structure, which DFT may not use (12 atoms): 8 s on 4 vCPUs (Intel Xeon).", "r²SCAN single point, 13 runs (12 atoms): from 27 s (54 k-points, spin-polarised) to 61 s (144 k-points, spin-polarised, light settings) on 4 vCPUs (Intel Xeon), summing to 11 min.", "r²SCAN single point, 8 runs (12 atoms): from 20 s (144 k-points, spin-polarised, light settings) to 28 s (420 k-points) on 16 vCPUs (Intel Xeon), summing to 3.2 min.", "r²SCAN relaxation (12 atoms, 168 k-points, 5 steps): 21 s on 16 vCPUs (Intel Xeon).", "r²SCAN single point with band energies (12 atoms, 200 k-points, bands at 198 k-points): 41 s on 16 vCPUs (Intel Xeon).", "r²SCAN single point with density of states (12 atoms, 108 k-points, 864-point k-mesh for the density of states): 14 s on 16 vCPUs (Intel Xeon).", "r²SCAN+SOC single point with density of states (12 atoms, 108 k-points, 864-point k-mesh for the density of states): 72 s on 16 vCPUs (Intel Xeon).", "Together these used 2.3 vCPU-hours."]}}